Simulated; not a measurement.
{"series": "Rh(MeCp)(chd)* + O* → Rh(cyclo[C(CH2)CHCHCHCH])(chd)* + OH* (MeCp is methylcyclopentadienyl, C6H7) (chd is 1,3-cyclohexadiene, C6H8), on the clean faces of conductors", "what_changes": "the face", "about": "These values are gathered from the members' own records, and the series may have further members that aren't given here. A pair of members is compared in the methods that have both. The methods disagree on it if two put it in opposite orders, each by more than any stated margin, and it's otherwise too close to tell if one is within that margin. Signs are counted likewise. A percentage is null where the mean size is within the margin. Agreement between methods doesn't show that they're right.", "quantities": [{"quantity": "the reaction's energy, in eV", "methods_and_checks": ["Plane-wave PAW DFT. rev-vdW-DF2 made the structures and vibrations, from starts that learned potentials proposed, and r²SCAN+rVV10, optB88-vdW and RPBE are single points on those structures. optB88-vdW is close kin to rev-vdW-DF2, so their agreement shows little, and RPBE has no dispersion, so it binds large fragments too weakly. A star marks what is adsorbed. Each fragment is alone in its cell on a clean face, where a film that grows is crowded and rough. Energies are electronic, with no zero-point energy unless they say so. Against 9 binding energies of H, O and small molecules on Ru, Rh and Ir, derived from measurements, the mean absolute error was 0.33 eV (29% of the mean size) in rev-vdW-DF2, 0.49 (43%) in r²SCAN+rVV10, 0.33 (29%) in optB88-vdW and 0.29 (25%) in RPBE. In rev-vdW-DF2, all of them were too strong. RPBE's error is mostly that of NH₃ and two alkanes, which it binds too weakly or not at all. In rev-vdW-DF2, 7 differences between them of over 0.2 eV (0.61 on average) were 25% off, and 100% had the right sign. So rev-vdW-DF2 missed our pass mark (0.2 eV and 25%, with differences under 50% off and 85% right in sign). Trends between faces are barely tested. No measured case had a halogen, a precursor or a large ligand, or was on Mo or a compound. In all 26 whole reactions that were checked against tabulated enthalpies (of metal halides, carbonyls and RuO₄), all four methods put the way from the gaseous precursor to the film too far uphill, by a mean 1.6 to 1.9 eV a molecule (47% to 57% of the mean size). Their spread doesn't show this error, and how it's shared among the steps is unknown."], "members": [{"member": "Rh(100)", "note": "Rh(MeCp)(chd)* is taken as it lands from the gas, with no full bond from its Rh to the slab. A form with one may be much lower, and may be the one in which it lands on another face. Rh(cyclo[C(CH2)CHCHCHCH])(chd)* has a ring that lies on the slab, and holds its Rh by only one carbon, so it's well on the way to splitting.", "rev-vdW-DF2": -3.16, "r²SCAN+rVV10": -3.45, "optB88-vdW": -3.11, "RPBE": -2.04}, {"member": "Rh(111)", "note": "Rh(MeCp)(chd)* is taken as it lands from the gas, with no full bond from its Rh to the slab. A form with one may be much lower, and may be the one in which it lands on another face. Rh(cyclo[C(CH2)CHCHCHCH])(chd)* has a ring that lies on the slab, and holds its Rh by only one carbon, so it's well on the way to splitting.", "rev-vdW-DF2": -1.95, "r²SCAN+rVV10": -2.26, "optB88-vdW": -1.91, "RPBE": -0.74}, {"member": "Rh(211)", "note": "Rh(MeCp)(chd)* has a ring that lies on the slab, and holds its Rh by only one carbon, so it's well on the way to splitting. Rh(cyclo[C(CH2)CHCHCHCH])(chd)* has a ring that lies on the slab, and holds its Rh by only one carbon, so it's well on the way to splitting.", "rev-vdW-DF2": -1.56, "r²SCAN+rVV10": -1.67, "optB88-vdW": -1.52, "RPBE": -1.77}], "agreement": {"margin": 0.05, "all methods but RPBE": {"on_each_member's_sign": {"agree": 3, "disagree": 0}, "on_each_pair's_order": {"agree": 3, "disagree": 0}}, "all methods": {"on_each_member's_sign": {"agree": 3, "disagree": 0}, "on_each_pair's_order": {"agree": 2, "disagree": 1}}, "r²SCAN+rVV10 against rev-vdW-DF2": {"on_each_member's_sign": {"agree": 3, "disagree": 0}, "on_each_pair's_order": {"agree": 3, "disagree": 0}, "mean_difference": -0.237, "mean_absolute_difference_as_percent_of_the_mean_size": 10.6, "mean_absolute_difference_in_changes_between_members_as_percent_of_their_mean_size": 12.5}, "optB88-vdW against rev-vdW-DF2": {"on_each_member's_sign": {"agree": 3, "disagree": 0}, "on_each_pair's_order": {"agree": 3, "disagree": 0}, "mean_difference": 0.0433, "mean_absolute_difference_as_percent_of_the_mean_size": 1.9, "mean_absolute_difference_in_changes_between_members_as_percent_of_their_mean_size": 0.6}, "RPBE against rev-vdW-DF2": {"on_each_member's_sign": {"agree": 3, "disagree": 0}, "on_each_pair's_order": {"agree": 2, "disagree": 1}, "mean_difference": 0.707, "mean_absolute_difference_as_percent_of_the_mean_size": 38.1, "mean_absolute_difference_in_changes_between_members_as_percent_of_their_mean_size": 88.8}}}, {"quantity": "the barrier, as the rise from the reactants to the highest of them, the top and the products, in eV", "methods_and_checks": ["Plane-wave PAW DFT. rev-vdW-DF2 made the structures and vibrations, from starts that learned potentials proposed, and r²SCAN+rVV10, optB88-vdW and RPBE are single points on those structures. optB88-vdW is close kin to rev-vdW-DF2, so their agreement shows little, and RPBE has no dispersion, so it binds large fragments too weakly. A star marks what is adsorbed. Each fragment is alone in its cell on a clean face, where a film that grows is crowded and rough. Energies are electronic, with no zero-point energy unless they say so. Against 15 barriers of small molecules on Ru, Rh, Ir and NiAl, derived from measurements (three are those of functionals that match molecular beams, one of them RPBE), the mean absolute error was 0.41 eV (46% of the mean size) in rev-vdW-DF2, 0.50 (55%) in r²SCAN+rVV10, 0.35 (39%) in optB88-vdW and 0.16 (18%) in RPBE. On average rev-vdW-DF2 put the 7 from the gas 0.56 eV (77%) too low, the 5 splittings on the surface 0.29 eV (31%) too low and the 3 recombinations 0.28 eV (22%) too high. In rev-vdW-DF2, 29 differences between them of over 0.2 eV (0.87 on average) were 58% off, and 86% had the right sign. So rev-vdW-DF2 missed our pass mark (0.2 eV and 25%, with differences under 50% off and 85% right in sign). RPBE met it. Trends between faces are barely tested. No measured case had a halogen, a precursor or a large ligand, or was on Mo or a silicide. In all 26 whole reactions that were checked against tabulated enthalpies (of metal halides, carbonyls and RuO₄), all four methods put the way from the gaseous precursor to the film too far uphill, by a mean 1.6 to 1.9 eV a molecule (47% to 57% of the mean size). Their spread doesn't show this error, and how it's shared among the steps is unknown."], "members": [{"member": "Rh(100)", "note": "Rh(MeCp)(chd)* is taken as it lands from the gas, with no full bond from its Rh to the slab. A form with one may be much lower, and may be the one in which it lands on another face. Rh(cyclo[C(CH2)CHCHCHCH])(chd)* has a ring that lies on the slab, and holds its Rh by only one carbon, so it's well on the way to splitting.", "rev-vdW-DF2": 0.73, "r²SCAN+rVV10": 0.78, "optB88-vdW": 0.8, "RPBE": 0.79}, {"member": "Rh(111)", "note": "Rh(MeCp)(chd)* is taken as it lands from the gas, with no full bond from its Rh to the slab. A form with one may be much lower, and may be the one in which it lands on another face. Rh(cyclo[C(CH2)CHCHCHCH])(chd)* has a ring that lies on the slab, and holds its Rh by only one carbon, so it's well on the way to splitting.", "rev-vdW-DF2": 1.08, "r²SCAN+rVV10": 1.11, "optB88-vdW": 1.16, "RPBE": 1.27}, {"member": "Rh(211)", "note": "Rh(MeCp)(chd)* has a ring that lies on the slab, and holds its Rh by only one carbon, so it's well on the way to splitting. Rh(cyclo[C(CH2)CHCHCHCH])(chd)* has a ring that lies on the slab, and holds its Rh by only one carbon, so it's well on the way to splitting.", "rev-vdW-DF2": 1.05, "r²SCAN+rVV10": 1.17, "optB88-vdW": 1.16, "RPBE": 1.08}], "agreement": {"margin": 0.05, "all methods but RPBE": {"on_each_member's_sign": {"agree": 3, "disagree": 0}, "on_each_pair's_order": {"agree": 2, "disagree": 0, "too_close_to_tell": 1}}, "all methods": {"on_each_member's_sign": {"agree": 3, "disagree": 0}, "on_each_pair's_order": {"agree": 2, "disagree": 1}}, "r²SCAN+rVV10 against rev-vdW-DF2": {"on_each_member's_sign": {"agree": 3, "disagree": 0}, "on_each_pair's_order": {"agree": 2, "disagree": 0, "too_close_to_tell": 1}, "mean_difference": 0.0667, "mean_absolute_difference_as_percent_of_the_mean_size": 7.0, "mean_absolute_difference_in_changes_between_members_as_percent_of_their_mean_size": 25.7}, "optB88-vdW against rev-vdW-DF2": {"on_each_member's_sign": {"agree": 3, "disagree": 0}, "on_each_pair's_order": {"agree": 2, "disagree": 0, "too_close_to_tell": 1}, "mean_difference": 0.0867, "mean_absolute_difference_as_percent_of_the_mean_size": 9.1, "mean_absolute_difference_in_changes_between_members_as_percent_of_their_mean_size": 11.4}, "RPBE against rev-vdW-DF2": {"on_each_member's_sign": {"agree": 3, "disagree": 0}, "on_each_pair's_order": {"agree": 2, "disagree": 0, "too_close_to_tell": 1}, "mean_difference": 0.0933, "mean_absolute_difference_as_percent_of_the_mean_size": 9.8, "mean_absolute_difference_in_changes_between_members_as_percent_of_their_mean_size": 45.7}}}]}